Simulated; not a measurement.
{"series": "Capture at the levels of Hf_Si–Li_i in α-quartz SiO₂", "what_changes": "the charge", "about": "These values are gathered from the members' own records, and the series may have further members that aren't given here. A pair of members is compared in the methods that have both. The methods disagree on it if two put it in opposite orders, each by more than any stated margin, and it's otherwise too close to tell if one is within that margin. Signs are counted likewise. A percentage is null where the mean size is within the margin. Agreement between methods doesn't show that they're right.", "quantities": [{"quantity": "the level above the valence band, in eV", "methods_and_checks": ["DFT, in supercells of 120 to 224 sites, with the screened hybrid HSE06, r²SCAN with 1/ε∞ of exact exchange (DD-r²SCAN), the middle-range hybrid HISS and plain r²SCAN. Each has its own band edges and its own curves, along the line between the two charges' minima. A small v is a vacancy. HSE06's levels passed their lab check, missing 55 measured ones, mostly in Si, Ge and GaN, by 0.13 eV on average (10% of the gap), while HISS's and r²SCAN's failed it. HSE06's differences within a host missed by 0.14 eV, nearly their own mean size, its only three in oxides were about 0.4 eV too shallow, and no gate oxide or silicon nitride was checked."], "members": [{"member": "(+1/0)", "note": "0 is never the stable charge. Its own record has further notes.", "HSE06": 6.48, "DD-r²SCAN": 8.05, "HISS": 7.17, "r²SCAN": 5.55}, {"member": "(0/-1)", "note": "0 is never the stable charge. Its own record has further notes.", "HSE06": 5.99, "DD-r²SCAN": 8.09, "HISS": 6.89, "r²SCAN": 5.15}], "agreement": {"margin": 0.03, "all methods": {"on_each_member's_sign": {"agree": 2, "disagree": 0}, "on_each_pair's_order": {"agree": 0}}, "DD-r²SCAN against HSE06": {"on_each_member's_sign": {"agree": 2, "disagree": 0}, "on_each_pair's_order": {"agree": 0}, "mean_difference": 1.83, "mean_absolute_difference_as_percent_of_the_mean_size": 29.4, "mean_absolute_difference_in_changes_between_members_as_percent_of_their_mean_size": 108.2}, "HISS against HSE06": {"on_each_member's_sign": {"agree": 2, "disagree": 0}, "on_each_pair's_order": {"disagree": 0}, "mean_difference": 0.795, "mean_absolute_difference_as_percent_of_the_mean_size": 12.8, "mean_absolute_difference_in_changes_between_members_as_percent_of_their_mean_size": 42.9}, "r²SCAN against HSE06": {"on_each_member's_sign": {"agree": 2, "disagree": 0}, "on_each_pair's_order": {"disagree": 0}, "mean_difference": -0.885, "mean_absolute_difference_as_percent_of_the_mean_size": 14.2, "mean_absolute_difference_in_changes_between_members_as_percent_of_their_mean_size": 18.4}}}, {"quantity": "the mean of the two charges' relaxation energies, in eV", "methods_and_checks": ["DFT, in supercells of 120 to 224 sites, with the screened hybrid HSE06, r²SCAN with 1/ε∞ of exact exchange (DD-r²SCAN), the middle-range hybrid HISS and plain r²SCAN. Each has its own band edges and its own curves, along the line between the two charges' minima. A small v is a vacancy. These missed their lab check: 20 in HSE06, mostly in GaN, were too large by 0.17 eV on average (53% of their mean), as an offset and not a factor, though changes within a host were good to 28%."], "members": [{"member": "(+1/0)", "note": "0 is never the stable charge. Its own record has further notes. HSE06's and r²SCAN's rest on an extended curve.", "HSE06": 1.33, "DD-r²SCAN": 1.5, "HISS": 1.43, "r²SCAN": 1.26}, {"member": "(0/-1)", "note": "0 is never the stable charge. Its own record has further notes. In r²SCAN the relaxation energy of Hf_Si–Li_i(-1) is from a calculated point that the curves leave out, where the carrier has partly spread.", "HSE06": 2.99, "DD-r²SCAN": 3.26, "HISS": 3.23, "r²SCAN": 2.77}], "agreement": {"margin": 0.03, "all methods": {"on_each_member's_sign": {"agree": 2, "disagree": 0}, "on_each_pair's_order": {"disagree": 0}}, "DD-r²SCAN against HSE06": {"on_each_member's_sign": {"agree": 2, "disagree": 0}, "on_each_pair's_order": {"disagree": 0}, "mean_difference": 0.22, "mean_absolute_difference_as_percent_of_the_mean_size": 10.2, "mean_absolute_difference_in_changes_between_members_as_percent_of_their_mean_size": 6.0}, "HISS against HSE06": {"on_each_member's_sign": {"agree": 2, "disagree": 0}, "on_each_pair's_order": {"disagree": 0}, "mean_difference": 0.17, "mean_absolute_difference_as_percent_of_the_mean_size": 7.9, "mean_absolute_difference_in_changes_between_members_as_percent_of_their_mean_size": 8.4}, "r²SCAN against HSE06": {"on_each_member's_sign": {"agree": 2, "disagree": 0}, "on_each_pair's_order": {"disagree": 0}, "mean_difference": -0.145, "mean_absolute_difference_as_percent_of_the_mean_size": 6.7, "mean_absolute_difference_in_changes_between_members_as_percent_of_their_mean_size": 9.0}}}, {"quantity": "the classical barrier to capturing an electron, in eV, where the level is in the gap and the curves give one under 2.5", "methods_and_checks": ["DFT, in supercells of 120 to 224 sites, with the screened hybrid HSE06, r²SCAN with 1/ε∞ of exact exchange (DD-r²SCAN), the middle-range hybrid HISS and plain r²SCAN. Each has its own band edges and its own curves, along the line between the two charges' minima. A small v is a vacancy. These missed their lab check: half of 16 in HSE06 were 0.12 to 2.3 eV where the measured activation energy is under 0.09, so a high one doesn't show that the real capture is slow."], "members": [{"member": "(+1/0)", "note": "0 is never the stable charge. Its own record has further notes. HSE06's, DD-r²SCAN's, HISS's and r²SCAN's rest on an extended curve.", "HSE06": 0.0, "HISS": 0.04, "r²SCAN": 0.0}, {"member": "(0/-1)", "note": "0 is never the stable charge. Its own record has further notes. r²SCAN's rests on an extended curve.", "DD-r²SCAN": 0.03}]}]}